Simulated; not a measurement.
{"series": "Ta adatoms on bare faces of compounds and semiconductors", "what_changes": "the substrate", "about": "These values are gathered from the members' own records, and the series may have further members that aren't given here. A pair of members is compared in the methods that have both. The methods disagree on it if two put it in opposite orders, each by more than any stated margin, and it's otherwise too close to tell if one is within that margin. Signs are counted likewise. A percentage is null where the mean size is within the margin. Agreement between methods doesn't show that they're right.", "quantities": [{"quantity": "barrier for hopping, in the easiest direction, in eV", "methods_and_checks": ["Plane-wave PAW in the DFT code. Sites and paths were searched on a learned potential that was corrected to each member's first method, and were converged in every semilocal one, while any hybrid's values are single points. A barrier for hopping is the highest saddle on the lowest route that was found from the adatom's lowest site to a copy of it, less that site's energy. On flat faces, mostly of metals, r²SCAN+rVV10's barriers have a median error of 26% against 87 measurements, which misses our mark of 20%. Only 9 of them weren't on metals."], "members": [{"member": "bare AlN(10-10)", "note": "Its own record lists a doubt, and the adatom is only metastable on the surface. A rearranged structure has an adsorption energy of -5.09 eV in r²SCAN+rVV10.", "r²SCAN+rVV10": 0.705, "rev-vdW-DF2": 0.82, "PBEsol": 0.981, "HSE06": 0.692}, {"member": "bare CoSi₂(111), ending in a Si–Co–Si trilayer", "r²SCAN+rVV10": 2.549, "rev-vdW-DF2": 2.236, "RPBE": 2.333}, {"member": "bare MgO(100)", "note": "Its own record lists a doubt.", "r²SCAN+rVV10": 0.55, "rev-vdW-DF2": 0.7, "PBEsol": 0.718, "HSE06": 0.672}, {"member": "bare NiAl(110)", "r²SCAN+rVV10": 0.935, "rev-vdW-DF2": 0.879, "RPBE": 0.733}, {"member": "bare RuAl(110)", "note": "Its own record lists a doubt.", "rev-vdW-DF2": 1.71, "r²SCAN+rVV10": 1.729, "RPBE": 1.574}, {"member": "bare TaC(100)", "r²SCAN+rVV10": 0.335, "rev-vdW-DF2": 0.307, "RPBE": 0.422}, {"member": "bare TiC(100)", "r²SCAN+rVV10": 1.045, "rev-vdW-DF2": 1.037, "RPBE": 1.095}, {"member": "bare TiN(100)", "note": "Its own record lists a doubt.", "r²SCAN+rVV10": 0.478, "rev-vdW-DF2": 0.337, "RPBE": 0.395}, {"member": "bare TiN(111), ending in Ti", "note": "Its own record lists a doubt.", "rev-vdW-DF2": 0.217, "r²SCAN+rVV10": 0.258, "RPBE": 0.211}, {"member": "bare WC(0001), ending in W", "r²SCAN+rVV10": 0.424, "rev-vdW-DF2": 0.391, "RPBE": 0.377}, {"member": "bare ZrN(100)", "note": "Its own record lists a doubt.", "r²SCAN+rVV10": 1.404, "rev-vdW-DF2": 1.18, "RPBE": 1.025}, {"member": "bare α-Al₂O₃(0001)", "note": "Its own record lists a doubt.", "r²SCAN+rVV10": 1.237, "rev-vdW-DF2": 1.334, "PBEsol": 1.421, "HSE06": 1.311}, {"member": "bare α-quartz SiO₂(0001), closed by siloxane bridges", "note": "Its own record lists a doubt, and the adatom is only metastable on the surface. A rearranged structure has an adsorption energy of -2.83 eV in r²SCAN+rVV10.", "r²SCAN+rVV10": 0.178, "PBEsol": 0.209, "HSE06": 0.0}, {"member": "bare β-Mo₂N(001)", "note": "Its own record lists a doubt, and the adatom is only metastable on the surface. A rearranged structure has an adsorption energy of -7.17 eV in rev-vdW-DF2.", "rev-vdW-DF2": 0.991, "r²SCAN+rVV10": 1.001, "RPBE": 0.897}, {"member": "bare β-Si₃N₄(0001)", "r²SCAN+rVV10": 3.182, "rev-vdW-DF2": 3.216, "PBEsol": 3.627, "HSE06": 3.305}, {"member": "bare θ-TaN(0001), ending in Ta", "note": "Its own record lists a doubt.", "rev-vdW-DF2": 0.198, "r²SCAN+rVV10": 0.227, "RPBE": 0.186}], "agreement": {"margin": 0.02, "all methods": {"on_each_member's_sign": {"agree": 15, "disagree": 0, "too_close_to_tell": 1}, "on_each_pair's_order": {"agree": 102, "disagree": 5, "too_close_to_tell": 2}}, "rev-vdW-DF2 against r²SCAN+rVV10": {"on_each_member's_sign": {"agree": 15, "disagree": 0}, "on_each_pair's_order": {"agree": 102, "disagree": 2, "too_close_to_tell": 1}, "mean_difference": -0.0337, "mean_absolute_difference_as_percent_of_the_mean_size": 8.1, "mean_absolute_difference_in_changes_between_members_as_percent_of_their_mean_size": 14.3}, "RPBE against r²SCAN+rVV10": {"on_each_member's_sign": {"agree": 11, "disagree": 0}, "on_each_pair's_order": {"agree": 51, "disagree": 3, "too_close_to_tell": 1}, "mean_difference": -0.103, "mean_absolute_difference_as_percent_of_the_mean_size": 13.6, "mean_absolute_difference_in_changes_between_members_as_percent_of_their_mean_size": 18.5}, "PBEsol against r²SCAN+rVV10": {"on_each_member's_sign": {"agree": 5, "disagree": 0}, "on_each_pair's_order": {"agree": 10, "disagree": 0}, "mean_difference": 0.221, "mean_absolute_difference_as_percent_of_the_mean_size": 18.9, "mean_absolute_difference_in_changes_between_members_as_percent_of_their_mean_size": 14.0}, "HSE06 against r²SCAN+rVV10": {"on_each_member's_sign": {"agree": 4, "disagree": 0, "too_close_to_tell": 1}, "on_each_pair's_order": {"agree": 9, "disagree": 0, "too_close_to_tell": 1}, "mean_difference": 0.0256, "mean_absolute_difference_as_percent_of_the_mean_size": 8.7, "mean_absolute_difference_in_changes_between_members_as_percent_of_their_mean_size": 11.0}}}, {"quantity": "barrier for hopping, in any other direction, in eV", "methods_and_checks": ["Plane-wave PAW in the DFT code. Sites and paths were searched on a learned potential that was corrected to each member's first method, and were converged in every semilocal one, while any hybrid's values are single points. A barrier for hopping is the highest saddle on the lowest route that was found from the adatom's lowest site to a copy of it, less that site's energy. On flat faces, mostly of metals, r²SCAN+rVV10's barriers have a median error of 26% against 87 measurements, which misses our mark of 20%. Only 9 of them weren't on metals."], "members": [{"member": "bare AlN(10-10)", "note": "Its own record lists a doubt, and the adatom is only metastable on the surface. A rearranged structure has an adsorption energy of -5.09 eV in r²SCAN+rVV10.", "r²SCAN+rVV10": 2.976, "rev-vdW-DF2": 3.269, "PBEsol": 3.515, "HSE06": 3.017}, {"member": "bare NiAl(110)", "r²SCAN+rVV10": 1.056, "rev-vdW-DF2": 1.042, "RPBE": 0.926}], "agreement": {"margin": 0.02, "all methods": {"on_each_member's_sign": {"agree": 2, "disagree": 0}, "on_each_pair's_order": {"agree": 1, "disagree": 0}}, "rev-vdW-DF2 against r²SCAN+rVV10": {"on_each_member's_sign": {"agree": 2, "disagree": 0}, "on_each_pair's_order": {"agree": 1, "disagree": 0}, "mean_difference": 0.14, "mean_absolute_difference_as_percent_of_the_mean_size": 7.6, "mean_absolute_difference_in_changes_between_members_as_percent_of_their_mean_size": 16.0}}}, {"quantity": "adsorption energy, in eV", "methods_and_checks": ["Plane-wave PAW in the DFT code. Sites and paths were searched on a learned potential that was corrected to each member's first method, and were converged in every semilocal one, while any hybrid's values are single points. An adsorption energy is from the clean slab and the free atom, and is negative where the atom binds. Against 26 measured adsorption energies of metal atoms, nearly all on metals, r²SCAN+rVV10's median error is 26% (0.53 eV; always guessing the measured median gives 15%), and it binds too strongly in 21. That misses our mark of 10%."], "members": [{"member": "bare AlN(10-10)", "note": "Its own record lists a doubt, and the adatom is only metastable on the surface. A rearranged structure has an adsorption energy of -5.09 eV in r²SCAN+rVV10.", "r²SCAN+rVV10": -4.665, "rev-vdW-DF2": -4.809, "PBEsol": -5.323, "HSE06+D3(BJ)": -4.633}, {"member": "bare C54-TiSi₂(001)", "note": "Its own record lists a doubt, and the adatom is only metastable on the surface. A rearranged structure has an adsorption energy of -9.87 eV in r²SCAN+rVV10.", "r²SCAN+rVV10": -6.002, "rev-vdW-DF2": -6.04, "RPBE": -5.202}, {"member": "bare CoSi₂(111), ending in a Si–Co–Si trilayer", "r²SCAN+rVV10": -8.658, "rev-vdW-DF2": -8.166, "RPBE": -7.509}, {"member": "bare GaN(10-10)", "note": "Its own record lists a doubt, and the adatom is only metastable on the surface. A rearranged structure has an adsorption energy of -7.60 eV in r²SCAN+rVV10.", "r²SCAN+rVV10": -6.119, "rev-vdW-DF2": -6.28, "PBEsol": -6.537, "HSE06+D3(BJ)": -5.899}, {"member": "bare InAs(110)", "note": "Its own record lists a doubt, and the adatom is only metastable on the surface.", "rev-vdW-DF2": -5.253}, {"member": "bare InP(110)", "note": "Its own record lists a doubt, and the adatom is only metastable on the surface.", "r²SCAN+rVV10": -5.671, "rev-vdW-DF2": -6.073, "PBEsol": -6.336, "HSE06+D3(BJ)": -5.388}, {"member": "bare MgO(100)", "note": "Its own record lists a doubt.", "r²SCAN+rVV10": -1.94, "rev-vdW-DF2": -1.903, "PBEsol": -2.206, "HSE06+D3(BJ)": -2.092}, {"member": "bare NiAl(110)", "r²SCAN+rVV10": -5.3, "rev-vdW-DF2": -5.342, "RPBE": -4.536}, {"member": "bare NiSi(010), in the setting Pnma, whose b is the shortest axis", "note": "Its own record lists a doubt, and the adatom is only metastable on the surface. A rearranged structure has an adsorption energy of -7.89 eV in r²SCAN+rVV10.", "r²SCAN+rVV10": -7.633, "rev-vdW-DF2": -7.551, "RPBE": -6.851}, {"member": "bare RuAl(110)", "note": "Its own record lists a doubt.", "rev-vdW-DF2": -7.604, "r²SCAN+rVV10": -7.543, "RPBE": -6.719}, {"member": "bare RuO₂(110)", "note": "Its own record lists a doubt, and the adatom is only metastable on the surface. A rearranged structure has an adsorption energy of -11.43 eV in rev-vdW-DF2.", "rev-vdW-DF2": -9.439, "RPBE": -8.515}, {"member": "bare Si(100), with buckled dimers (p(2×2))", "note": "Its own record lists a doubt.", "r²SCAN+rVV10": -6.796, "rev-vdW-DF2": -6.586, "PBEsol": -7.57, "HSE06+D3(BJ)": -6.429}, {"member": "bare TaC(100)", "r²SCAN+rVV10": -5.192, "rev-vdW-DF2": -5.404, "RPBE": -4.655}, {"member": "bare TiC(100)", "r²SCAN+rVV10": -5.586, "rev-vdW-DF2": -5.794, "RPBE": -4.955}, {"member": "bare TiN(100)", "note": "Its own record lists a doubt.", "r²SCAN+rVV10": -4.179, "rev-vdW-DF2": -4.366, "RPBE": -3.415}, {"member": "bare TiN(111), ending in Ti", "note": "Its own record lists a doubt.", "rev-vdW-DF2": -6.199, "r²SCAN+rVV10": -6.215, "RPBE": -5.53}, {"member": "bare WC(0001), ending in W", "r²SCAN+rVV10": -6.656, "rev-vdW-DF2": -6.638, "RPBE": -5.833}, {"member": "bare ZrN(100)", "note": "Its own record lists a doubt.", "r²SCAN+rVV10": -4.715, "rev-vdW-DF2": -4.793, "RPBE": -3.911}, {"member": "bare anatase TiO₂(101)", "note": "Its own record lists a doubt, and the adatom is only metastable on the surface. A rearranged structure has an adsorption energy of -8.26 eV in r²SCAN+rVV10.", "r²SCAN+rVV10": -5.996, "rev-vdW-DF2": -6.181, "PBEsol": -6.855, "HSE06+D3(BJ)": -5.438}, {"member": "bare cubic TaN(100), distorted", "note": "Its own record lists a doubt, and the adatom is only metastable on the surface. A rearranged structure has an adsorption energy of -6.32 eV in rev-vdW-DF2.", "rev-vdW-DF2": -5.85, "r²SCAN+rVV10": -6.026, "RPBE": -5.47}, {"member": "bare monoclinic HfO₂(-111)", "note": "Its own record lists a doubt, and the adatom is only metastable on the surface. A rearranged structure has an adsorption energy of -4.93 eV in r²SCAN+rVV10.", "r²SCAN+rVV10": -3.568, "rev-vdW-DF2": -3.53, "PBEsol": -3.978, "HSE06+D3(BJ)": -3.366}, {"member": "bare monoclinic ZrO₂(-111)", "note": "Its own record lists a doubt, and the adatom is only metastable on the surface. A rearranged structure has an adsorption energy of -4.98 eV in r²SCAN+rVV10.", "r²SCAN+rVV10": -3.743, "HSE06+D3(BJ)": -3.57}, {"member": "bare rutile TiO₂(110)", "note": "Its own record lists a doubt, and the adatom is only metastable on the surface. A rearranged structure has an adsorption energy of -8.64 eV in r²SCAN+rVV10.", "r²SCAN+rVV10": -6.602, "HSE06+D3(BJ)": -6.195}, {"member": "bare tetragonal W₂N(001), of the β-Mo₂N type", "note": "Its own record lists a doubt, and the adatom is only metastable on the surface. A rearranged structure has an adsorption energy of -8.05 eV in rev-vdW-DF2.", "rev-vdW-DF2": -6.745, "r²SCAN+rVV10": -6.721, "RPBE": -5.786}, {"member": "bare wurtzite ZnO(10-10)", "note": "Its own record lists a doubt, and the adatom is only metastable on the surface. A rearranged structure has an adsorption energy of -8.65 eV in r²SCAN+rVV10.", "r²SCAN+rVV10": -4.019, "rev-vdW-DF2": -4.17, "HSE06+D3(BJ)": -3.767}, {"member": "bare α-Al₂O₃(0001)", "note": "Its own record lists a doubt.", "r²SCAN+rVV10": -3.797, "rev-vdW-DF2": -3.748, "PBEsol": -4.061, "HSE06+D3(BJ)": -3.665}, {"member": "bare α-quartz SiO₂(0001), closed by siloxane bridges", "note": "Its own record lists a doubt, and the adatom is only metastable on the surface. A rearranged structure has an adsorption energy of -2.83 eV in r²SCAN+rVV10.", "r²SCAN+rVV10": -0.338, "rev-vdW-DF2": -0.248, "PBEsol": -0.257, "HSE06+D3(BJ)": -0.366}, {"member": "bare β-Mo₂N(001)", "note": "Its own record lists a doubt, and the adatom is only metastable on the surface. A rearranged structure has an adsorption energy of -7.17 eV in rev-vdW-DF2.", "rev-vdW-DF2": -6.474, "r²SCAN+rVV10": -6.281, "RPBE": -5.393}, {"member": "bare β-Si₃N₄(0001)", "r²SCAN+rVV10": -8.739, "rev-vdW-DF2": -8.706, "PBEsol": -9.403, "HSE06+D3(BJ)": -8.812}, {"member": "bare θ-TaN(0001), ending in Ta", "note": "Its own record lists a doubt.", "rev-vdW-DF2": -6.812, "r²SCAN+rVV10": -7.048, "RPBE": -6.182}], "agreement": {"margin": 0.02, "all methods": {"on_each_member's_sign": {"agree": 29, "disagree": 0}, "on_each_pair's_order": {"agree": 347, "disagree": 13, "too_close_to_tell": 3}}, "rev-vdW-DF2 against r²SCAN+rVV10": {"on_each_member's_sign": {"agree": 26, "disagree": 0}, "on_each_pair's_order": {"agree": 313, "disagree": 9, "too_close_to_tell": 3}, "mean_difference": -0.0234, "mean_absolute_difference_as_percent_of_the_mean_size": 2.5, "mean_absolute_difference_in_changes_between_members_as_percent_of_their_mean_size": 9.6}, "RPBE against r²SCAN+rVV10": {"on_each_member's_sign": {"agree": 15, "disagree": 0}, "on_each_pair's_order": {"agree": 101, "disagree": 4}, "mean_difference": 0.787, "mean_absolute_difference_as_percent_of_the_mean_size": 12.6, "mean_absolute_difference_in_changes_between_members_as_percent_of_their_mean_size": 12.2}, "HSE06+D3(BJ) against r²SCAN+rVV10": {"on_each_member's_sign": {"agree": 13, "disagree": 0}, "on_each_pair's_order": {"agree": 78, "disagree": 0}, "mean_difference": 0.183, "mean_absolute_difference_as_percent_of_the_mean_size": 4.6, "mean_absolute_difference_in_changes_between_members_as_percent_of_their_mean_size": 9.3}, "PBEsol against r²SCAN+rVV10": {"on_each_member's_sign": {"agree": 10, "disagree": 0}, "on_each_pair's_order": {"agree": 44, "disagree": 1}, "mean_difference": -0.49, "mean_absolute_difference_as_percent_of_the_mean_size": 10.6, "mean_absolute_difference_in_changes_between_members_as_percent_of_their_mean_size": 11.6}}}]}